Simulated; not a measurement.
{"formula": "BAs", "space_group": "F-43m", "property": "the optical frequencies, with the atoms that move in each", "method": {"name": "lattice dynamics at Γ, starting from the crystal as relaxed in AM05", "program": "VASP 6.6.1", "run_in": "AM05", "as_run": ["VASP calculated the vibrations at Γ from displacements in AM05, for the relaxed crystal."], "in_general": "The harmonic frequencies at the zone centre of the primitive cell are calculated in the ground state's own method and magnetic order, for a metal or an insulator. They leave out the longitudinal shift, anharmonicity and the rest of the zone, so they can't show that a crystal is stable. Against 15 or more crystals' measurements, r²SCAN's and HSE06's highest frequency was typically 2 or 3% off, more if soft. Our DFT code gives the force constants, or VASP the forces on displaced atoms, from which our own scripts take them. The scripts impose the crystal's symmetry and the acoustic sum rule, and find the modes."}, "notes": ["VASP calculated the vibrations at Γ from displacements in AM05, for the relaxed crystal."], "structure": {"cell": {"a": 4.765}, "sites": [["B", "4a", 0, 0, 0], ["As", "4c", 0.25, 0.25, 0.25]], "relaxed_in": "AM05", "starting_structure": "a measured one from the Crystallography Open Database"}, "values": {"lowest_optical_vibration_at_Γ_in_cm⁻¹": 691, "highest_vibration_at_Γ_without_the_longitudinal_shift_in_cm⁻¹": 691}, "notes_on_the_results": {"notes": ["Optical vibrations at Γ in cm⁻¹: 691 (×3). Its kinetic energy is 87% B and 13% As. In a polar crystal these are the transverse frequencies.", "Each element's frequency in cm⁻¹, if one of its atoms moved in every primitive cell, all in step, with the other atoms held, as a root mean square over sites and directions: B 646 and As 245. That leaves out the forces between an atom and its own copies, the nearest 3.4 Å away, so an atom that moved alone could be far faster. The root mean square of all the frequencies at Γ, with the three acoustic ones as zero, is 489 cm⁻¹."]}, "run_times": {"this_calculation": ["VASP, AM05 forces in one displaced cell for Γ phonons, 2 runs (2 atoms, 7×7×7 k-mesh): 8 to 15 s each on 16 vCPUs."]}}